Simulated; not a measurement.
{"formula": "SrCuAu4Al2", "space_group": "R-3m", "property": "orbital make-up of the electronic states", "method": {"name": "r²SCAN, with Löwdin's projections of the states", "program": "our DFT code", "known_error": "In our tests on 61 crystals, our DFT code and VASP agreed within 0.05 eV on a centre and 1 point on a share nine times in ten, but another choice of orbitals often changes a share by 10 to 60% of itself, and typically moves a centre by 0.1 eV, or by 0.3 for an early metal's d and 0.7 for a metal's p."}, "notes": ["Our DFT code projects the states on free atoms' orbitals, made orthogonal by Löwdin's method, and our own script averages over energy, so counts and shares are approximate.", "A shell's centre is the mean energy of the middle 80% of its filled states, over all its element's atoms, and its marks are the means around their 10% and 90% points. Its count includes its share of the bonds, so a formally empty shell has one too.", "Energies are from the Fermi level, and states are counted down to −12 eV, or −17 for Al 3p. A shell may have gaps between its marks, so its centre is a mean and needn't be a level. Weight in a distant band can pull a mark far out, and the centre too.", "Densities of states are of both spins, and are converged to about 5%, except beside narrow peaks and in dips. Those at the Fermi level are averaged over about 0.1 eV, so beside a steep edge they take in its tail.", "The rest of the states lies in shells that aren't named, such as most elements' outer s, or in no orbital, as between the atoms. Most metals' empty p shells aren't projected on, so their neighbours' counts and shares take in part of that weight.", "The empty d shell of Sr is projected on for the shares, and not for the counts.", "The d shell of Sr is wide enough to take in part of the neighbours' states, so its weight at the Fermi level can be too high.", "These states are calculated without spin–orbit coupling, which would split Au 5d."], "values": {"filled_shells": {"Cu 3d": {"electrons_per_atom": 9.8, "centre_eV": -2.74, "lower_mark_eV": -4.9, "upper_mark_eV": -2.0}, "Au 5d": {"electrons_per_atom": 9.7, "centre_eV": -5.2, "lower_mark_eV": -6.7, "upper_mark_eV": -3.5}, "Al 3p": {"electrons_per_atom": 2.6, "centre_eV": -3.74, "lower_mark_eV": -7.4, "upper_mark_eV": -0.5}}, "states_at_the_fermi_level_per_eV_per_atom": 0.34, "mean_states_per_eV_per_atom_in_ranges_from_the_fermi_level": {"−1.5 to 0 eV": 0.35, "−0.3 to 0 eV": 0.34, "0 to 0.3 eV": 0.33, "0 to 1.5 eV": 0.33}, "shares_at_the_fermi_level_percent": {"Al 3p": 31, "Sr 4d": 17, "Au 5d": 14, "Cu 3d": 3, "the rest": 35}, "states_at_the_fermi_level_per_eV_per_atom_of_its_element": {"Sr 4d": 0.48, "Cu 3d": 0.088, "Au 5d": 0.094, "Al 3p": 0.43}}, "structure": {"cell": {"a": 4.361, "c": 28.256}, "sites": [["Sr", "3a", 0, 0, 0], ["Cu", "3b", 0, 0, 0.5], ["Au", "6c", 0, 0, 0.1362], ["Au", "6c", 0, 0, 0.4066], ["Al", "6c", 0, 0, 0.2342]], "relaxed_in": "r²SCAN", "starting_structure": "a calculated one from the Alexandria database"}, "ground_state": {"method": "r²SCAN", "program": "our DFT code", "energy_above_hull_meV_per_atom": 89, "magnetic_order": "none"}, "notes_on_the_results": {"notes": ["Within 1.5 eV of the Fermi level the density of states, per eV and atom and averaged over about 0.1 eV, is highest (0.44) at −1.30 eV. Within 1.5 eV of the Fermi level it is lowest (0.28) at −0.65 eV."]}, "run_times": {"this_property": ["Our DFT code, r²SCAN single point with density of states, 2 runs (8 atoms, 10×10×10 k-mesh, 18×18×18 k-mesh for the density of states): 39 to 44 s each on 16 vCPUs (Intel Xeon).", "Of these, the runs added for the analysis of the shells (methods run: r²SCAN) used 12 vCPU-minutes.", "Of these, the runs added for the analysis of the Fermi level (methods run: r²SCAN) used 10 vCPU-minutes.", "A calculation may also rest on runs that weren't added for it."]}}